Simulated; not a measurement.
{"formula": "MgIn6Sn5", "space_group": "Cmmm", "property": "plasma frequency and Fermi velocity", "method": {"name": "r²SCAN", "program": "The DFT code and BoltzTraP2 26.3.1", "known_error": "In our tests on 28 metals, its plasma frequencies missed the measured ones by 13% in the median and were mostly too high, most of all in the magnets Fe and FeSn, at 1.7 and 2.6 times the measured."}, "notes": ["BoltzTraP2 interpolated the bands from 16010 irreducible k-points. The sums over the Fermi surface are at 300 K, without spin–orbit coupling. The plasma frequency is Drude's, unscreened. All electrons are taken to have one mean free path λ, which isn't calculated. Correlations that make electrons heavier are left out.", "The remaining notes are on the crystal's structure and ground state.", "r²SCAN puts grey tin, the reference for Sn, about 0.1 eV per atom too far below white tin, the metal (against the real difference in Mehl et al., arXiv:2010.07168). So a metal's formation energy can be about 0.1 eV too high for each Sn atom, as our fit to measured intermetallics also finds, with a wide scatter. That changes its energy above the hull only where elemental Sn is a competing phase."], "structure": {"cell": {"a": 4.436, "b": 14.649, "c": 9.673}, "sites": [["Mg", "2a", 0, 0, 0], ["In", "4l", 0, 0.5, 0.247], ["In", "8n", 0, 0.1663, 0.2441], ["Sn", "2d", 0, 0, 0.5], ["Sn", "4i", 0, 0.3418, 0], ["Sn", "4j", 0, 0.3344, 0.5]], "relaxed_in": "r²SCAN", "starting_structure": "a calculated one from the Alexandria database"}, "values": {"plasma_frequency_eV": 7.81, "rms_fermi_velocity_1e5_m_per_s": 11.5, "resistivity_times_mean_free_path_1e-16_ohm_m2": 9.74, "lowest_plasma_frequency_eV": 7.56, "highest_plasma_frequency_eV": 8.1, "resistivity_times_mean_free_path_along_best_axis_1e-16_ohm_m2": 9.24, "resistivity_times_mean_free_path_along_worst_axis_1e-16_ohm_m2": 10.1}, "ground_state": {"method": "r²SCAN", "program": "dft", "energy_above_hull_meV_per_atom": 113, "magnetic_order": "none"}, "notes_on_the_results": {"notes": ["The plasma frequency is 8.10 eV along c, 7.75 along b and 7.56 along a, with a root mean square of 7.81. On their own k-mesh, these sums have 0.47 states per eV and atom at the Fermi level.", "The resistivity times λ is 9.24 × 10⁻¹⁶ Ω m² along c, 9.91 along a and 10.1 along b, with a harmonic mean of 9.74."]}, "run_times": {"this_property": ["r²SCAN single point with band energies, 24 runs (12 atoms, 144 k-points): from 9 s (bands at 144 k-points) to 1.7 min (bands at 1,779 k-points) on 16 vCPUs (AMD EPYC), summing to 20 min.", "BoltzTraP2, band interpolation and Boltzmann transport, 5 runs (12 atoms, 10 bands): from 18 s (66 irreducible k-points) to 45 s (2,100 irreducible k-points) on 4 vCPUs (Intel Xeon), summing to 2.2 min.", "BoltzTraP2, band interpolation and Boltzmann transport, 2 runs (12 atoms, 10 bands): 4.1 min (5,620 irreducible k-points) and 16 min (16,010 irreducible k-points) on 32 vCPUs.", "Together these used 16 vCPU-hours."]}}